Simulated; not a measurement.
{"series": "on β-Si₃N₄(0001) with 6.0 NH₂ and 6.0 NH per nm²: first SiHCl₃ binds at N–H and loses Cl as HCl; and in this step the radical R takes a hydrogen from the grafted group's central atom", "what_changes": "the radical R", "about": "These values are gathered from the members' own records, and the series may have further members that aren't given here. A pair of members is compared in the methods that have both. The methods disagree on it if two put it in opposite orders, each by more than any stated margin, and it's otherwise too close to tell if one is within that margin. Signs are counted likewise. A percentage is null where the mean size is within the margin. Agreement between methods doesn't show that they're right.", "quantities": [{"quantity": "the barrier from the lowest earlier minimum on the surface to the saddle, in eV", "methods_and_checks": ["Plane-wave PAW DFT on slabs in VASP 6.6.1, with no zero-point terms. A learned potential proposed the structures, r²SCAN+rVV10 converged them, and any other method is a single point on those. This sort of step hasn't been checked against measurements. Where 17 of our saddles' energies from the gas were set against experiments, mostly for small molecules on silicon and metals, r²SCAN+rVV10 was off by 0.38 eV on average (70% of their mean size), and too low in 16. On the same structures the error was 0.30 eV (55%) in rev-vdW-DF2, 0.28 eV (51%) in RPBE. These checks, and any counts of repeated searches, are from calculations in our DFT code, another code. On our DFT code's structures for 81 cases, VASP's barriers and energies differed from that code's by a mean 0.016 eV in r²SCAN+rVV10 (1.4% of their mean size), by 0.009 eV or less in HSE06-D3(BJ) and RPBE (under 1%), and by 0.031 eV in rev-vdW-DF2 (3%). In the 38 quickest of 64 cases that were repeated whole, r²SCAN+rVV10's values differed by a median 0.013 eV (1%). But three of those searches ended with another path or site, and had values up to fourfold, or 1.5 eV, apart. RPBE has no dispersion term, so can put a state that dispersion binds, as it does a large adsorbed molecule, far too high. The methods' agreement is therefore also counted without it. A value “on a cluster” is a hybrid's on the slab, corrected to the named method on a cluster that is cut from it, and so isn't independent of that hybrid's."], "members": [{"member": "H", "note": "A path with no barrier was found."}, {"member": "N", "note": "Its radical was aimed by rule, with no wider search.", "r²SCAN+rVV10": 0.41, "HSE06-D3(BJ)": 0.49, "rev-vdW-DF2": 0.26, "RPBE": 0.29}, {"member": "NH₂", "note": "Its radical was aimed by rule, with no wider search.", "r²SCAN+rVV10": 0.08, "CCSD(T) on a cluster": 0.27, "HSE06-D3(BJ)": 0.1, "rev-vdW-DF2": -0.03, "RPBE": 0.02, "ωB97M-V on a cluster": 0.24}], "agreement": {"margin": 0.03, "all methods but RPBE and CCSD(T) on a cluster and ωB97M-V on a cluster": {"on_each_member's_sign": {"agree": 1, "disagree": 0, "too_close_to_tell": 1}, "on_each_pair's_order": {"agree": 1, "disagree": 0}}, "all methods": {"on_each_member's_sign": {"agree": 1, "disagree": 0, "too_close_to_tell": 1}, "on_each_pair's_order": {"agree": 1, "disagree": 0}}, "HSE06-D3(BJ) against r²SCAN+rVV10": {"on_each_member's_sign": {"agree": 2, "disagree": 0}, "on_each_pair's_order": {"agree": 1, "disagree": 0}, "mean_difference": 0.05, "mean_absolute_difference_as_percent_of_the_mean_size": 20.4, "mean_absolute_difference_in_changes_between_members_as_percent_of_their_mean_size": 18.2}, "rev-vdW-DF2 against r²SCAN+rVV10": {"on_each_member's_sign": {"agree": 1, "disagree": 0, "too_close_to_tell": 1}, "on_each_pair's_order": {"agree": 1, "disagree": 0}, "mean_difference": -0.13, "mean_absolute_difference_as_percent_of_the_mean_size": 53.1, "mean_absolute_difference_in_changes_between_members_as_percent_of_their_mean_size": 12.1}, "RPBE against r²SCAN+rVV10": {"on_each_member's_sign": {"agree": 1, "disagree": 0, "too_close_to_tell": 1}, "on_each_pair's_order": {"agree": 1, "disagree": 0}, "mean_difference": -0.09, "mean_absolute_difference_as_percent_of_the_mean_size": 36.7, "mean_absolute_difference_in_changes_between_members_as_percent_of_their_mean_size": 18.2}}}, {"quantity": "the largest rise on the whole way from the reactants to the products, any desorption included, in eV", "methods_and_checks": ["Plane-wave PAW DFT on slabs in VASP 6.6.1, with no zero-point terms. A learned potential proposed the structures, r²SCAN+rVV10 converged them, and any other method is a single point on those. This sort of step hasn't been checked against measurements. Where 17 of our saddles' energies from the gas were set against experiments, mostly for small molecules on silicon and metals, r²SCAN+rVV10 was off by 0.38 eV on average (70% of their mean size), and too low in 16. On the same structures the error was 0.30 eV (55%) in rev-vdW-DF2, 0.28 eV (51%) in RPBE. These checks, and any counts of repeated searches, are from calculations in our DFT code, another code. On our DFT code's structures for 81 cases, VASP's barriers and energies differed from that code's by a mean 0.016 eV in r²SCAN+rVV10 (1.4% of their mean size), by 0.009 eV or less in HSE06-D3(BJ) and RPBE (under 1%), and by 0.031 eV in rev-vdW-DF2 (3%). In the 38 quickest of 64 cases that were repeated whole, r²SCAN+rVV10's values differed by a median 0.013 eV (1%). But three of those searches ended with another path or site, and had values up to fourfold, or 1.5 eV, apart. RPBE has no dispersion term, so can put a state that dispersion binds, as it does a large adsorbed molecule, far too high. The methods' agreement is therefore also counted without it. A value “on a cluster” is a hybrid's on the slab, corrected to the named method on a cluster that is cut from it, and so isn't independent of that hybrid's."], "members": [{"member": "H", "note": "No saddle was found. Its radical was aimed by rule, with no wider search.", "r²SCAN+rVV10": 0.05, "CCSD(T) on a cluster": 0.05, "HSE06-D3(BJ)": 0.07, "rev-vdW-DF2": 0.05, "RPBE": 0.11, "ωB97M-V on a cluster": 0.05}, {"member": "N", "note": "Its radical was aimed by rule, with no wider search.", "r²SCAN+rVV10": 0.43, "HSE06-D3(BJ)": 0.49, "rev-vdW-DF2": 0.31, "RPBE": 0.32}, {"member": "NH₂", "note": "Its radical was aimed by rule, with no wider search.", "r²SCAN+rVV10": 0.25, "CCSD(T) on a cluster": 0.27, "HSE06-D3(BJ)": 0.25, "rev-vdW-DF2": 0.24, "RPBE": 0.02, "ωB97M-V on a cluster": 0.24}], "agreement": {"margin": 0.03, "all methods but CCSD(T) on a cluster and RPBE and ωB97M-V on a cluster": {"on_each_member's_sign": {"agree": 3, "disagree": 0}, "on_each_pair's_order": {"agree": 3, "disagree": 0}}, "all methods": {"on_each_member's_sign": {"agree": 2, "disagree": 0, "too_close_to_tell": 1}, "on_each_pair's_order": {"agree": 2, "disagree": 1}}, "HSE06-D3(BJ) against r²SCAN+rVV10": {"on_each_member's_sign": {"agree": 3, "disagree": 0}, "on_each_pair's_order": {"agree": 3, "disagree": 0}, "mean_difference": 0.0267, "mean_absolute_difference_as_percent_of_the_mean_size": 11.0, "mean_absolute_difference_in_changes_between_members_as_percent_of_their_mean_size": 15.8}, "rev-vdW-DF2 against r²SCAN+rVV10": {"on_each_member's_sign": {"agree": 3, "disagree": 0}, "on_each_pair's_order": {"agree": 3, "disagree": 0}, "mean_difference": -0.0433, "mean_absolute_difference_as_percent_of_the_mean_size": 17.8, "mean_absolute_difference_in_changes_between_members_as_percent_of_their_mean_size": 31.6}, "RPBE against r²SCAN+rVV10": {"on_each_member's_sign": {"agree": 2, "disagree": 0, "too_close_to_tell": 1}, "on_each_pair's_order": {"agree": 2, "disagree": 1}, "mean_difference": -0.0933, "mean_absolute_difference_as_percent_of_the_mean_size": 54.8, "mean_absolute_difference_in_changes_between_members_as_percent_of_their_mean_size": 76.3}, "CCSD(T) on a cluster against r²SCAN+rVV10": {"on_each_member's_sign": {"agree": 2, "disagree": 0}, "on_each_pair's_order": {"agree": 1, "disagree": 0}, "mean_difference": 0.01, "mean_absolute_difference_as_percent_of_the_mean_size": 6.7, "mean_absolute_difference_in_changes_between_members_as_percent_of_their_mean_size": 10.0}, "ωB97M-V on a cluster against r²SCAN+rVV10": {"on_each_member's_sign": {"agree": 2, "disagree": 0}, "on_each_pair's_order": {"agree": 1, "disagree": 0}, "mean_difference": -0.005, "mean_absolute_difference_as_percent_of_the_mean_size": 3.3, "mean_absolute_difference_in_changes_between_members_as_percent_of_their_mean_size": 5.0}}}, {"quantity": "the saddle's energy from the gas, in eV", "methods_and_checks": ["Plane-wave PAW DFT on slabs in VASP 6.6.1, with no zero-point terms. A learned potential proposed the structures, r²SCAN+rVV10 converged them, and any other method is a single point on those. This sort of step hasn't been checked against measurements. Where 17 of our saddles' energies from the gas were set against experiments, mostly for small molecules on silicon and metals, r²SCAN+rVV10 was off by 0.38 eV on average (70% of their mean size), and too low in 16. On the same structures the error was 0.30 eV (55%) in rev-vdW-DF2, 0.28 eV (51%) in RPBE. These checks, and any counts of repeated searches, are from calculations in our DFT code, another code. On our DFT code's structures for 81 cases, VASP's barriers and energies differed from that code's by a mean 0.016 eV in r²SCAN+rVV10 (1.4% of their mean size), by 0.009 eV or less in HSE06-D3(BJ) and RPBE (under 1%), and by 0.031 eV in rev-vdW-DF2 (3%). In the 38 quickest of 64 cases that were repeated whole, r²SCAN+rVV10's values differed by a median 0.013 eV (1%). But three of those searches ended with another path or site, and had values up to fourfold, or 1.5 eV, apart. RPBE has no dispersion term, so can put a state that dispersion binds, as it does a large adsorbed molecule, far too high. The methods' agreement is therefore also counted without it. A value “on a cluster” is a hybrid's on the slab, corrected to the named method on a cluster that is cut from it, and so isn't independent of that hybrid's."], "members": [{"member": "H", "note": "A path with no barrier was found."}, {"member": "N", "note": "Its radical was aimed by rule, with no wider search.", "r²SCAN+rVV10": 0.3, "HSE06-D3(BJ)": 0.4, "rev-vdW-DF2": 0.13, "RPBE": 0.32}, {"member": "NH₂", "note": "Its radical was aimed by rule, with no wider search.", "r²SCAN+rVV10": -0.15, "CCSD(T) on a cluster": 0.06, "HSE06-D3(BJ)": -0.13, "rev-vdW-DF2": -0.28, "RPBE": -0.01, "ωB97M-V on a cluster": 0.01}], "agreement": {"margin": 0.03, "all methods but RPBE and CCSD(T) on a cluster and ωB97M-V on a cluster": {"on_each_member's_sign": {"agree": 2, "disagree": 0}, "on_each_pair's_order": {"agree": 1, "disagree": 0}}, "all methods": {"on_each_member's_sign": {"agree": 1, "disagree": 1}, "on_each_pair's_order": {"agree": 1, "disagree": 0}}, "HSE06-D3(BJ) against r²SCAN+rVV10": {"on_each_member's_sign": {"agree": 2, "disagree": 0}, "on_each_pair's_order": {"agree": 1, "disagree": 0}, "mean_difference": 0.06, "mean_absolute_difference_as_percent_of_the_mean_size": 26.7, "mean_absolute_difference_in_changes_between_members_as_percent_of_their_mean_size": 17.8}, "rev-vdW-DF2 against r²SCAN+rVV10": {"on_each_member's_sign": {"agree": 2, "disagree": 0}, "on_each_pair's_order": {"agree": 1, "disagree": 0}, "mean_difference": -0.15, "mean_absolute_difference_as_percent_of_the_mean_size": 66.7, "mean_absolute_difference_in_changes_between_members_as_percent_of_their_mean_size": 8.9}, "RPBE against r²SCAN+rVV10": {"on_each_member's_sign": {"agree": 1, "disagree": 0, "too_close_to_tell": 1}, "on_each_pair's_order": {"agree": 1, "disagree": 0}, "mean_difference": 0.08, "mean_absolute_difference_as_percent_of_the_mean_size": 35.6, "mean_absolute_difference_in_changes_between_members_as_percent_of_their_mean_size": 26.7}}}, {"quantity": "the adsorption energy, in eV", "methods_and_checks": ["Plane-wave PAW DFT on slabs in VASP 6.6.1, with no zero-point terms. A learned potential proposed the structures, r²SCAN+rVV10 converged them, and any other method is a single point on those. This sort of step hasn't been checked against measurements. Where 17 of our saddles' energies from the gas were set against experiments, mostly for small molecules on silicon and metals, r²SCAN+rVV10 was off by 0.38 eV on average (70% of their mean size), and too low in 16. On the same structures the error was 0.30 eV (55%) in rev-vdW-DF2, 0.28 eV (51%) in RPBE. These checks, and any counts of repeated searches, are from calculations in our DFT code, another code. On our DFT code's structures for 81 cases, VASP's barriers and energies differed from that code's by a mean 0.016 eV in r²SCAN+rVV10 (1.4% of their mean size), by 0.009 eV or less in HSE06-D3(BJ) and RPBE (under 1%), and by 0.031 eV in rev-vdW-DF2 (3%). In the 38 quickest of 64 cases that were repeated whole, r²SCAN+rVV10's values differed by a median 0.013 eV (1%). But three of those searches ended with another path or site, and had values up to fourfold, or 1.5 eV, apart. RPBE has no dispersion term, so can put a state that dispersion binds, as it does a large adsorbed molecule, far too high. The methods' agreement is therefore also counted without it. A value “on a cluster” is a hybrid's on the slab, corrected to the named method on a cluster that is cut from it, and so isn't independent of that hybrid's."], "members": [{"member": "H", "note": "Its radical was aimed by rule, with no wider search.", "r²SCAN+rVV10": -0.11, "CCSD(T) on a cluster": 0.01, "HSE06-D3(BJ)": 0.0, "rev-vdW-DF2": -0.12, "RPBE": 0.11, "ωB97M-V on a cluster": 0.02}, {"member": "N", "note": "Its radical was aimed by rule, with no wider search.", "r²SCAN+rVV10": -0.11, "HSE06-D3(BJ)": -0.09, "rev-vdW-DF2": -0.14, "RPBE": 0.03}, {"member": "NH₂", "note": "Its radical was aimed by rule, with no wider search.", "r²SCAN+rVV10": -0.24, "CCSD(T) on a cluster": -0.21, "HSE06-D3(BJ)": -0.23, "rev-vdW-DF2": -0.26, "RPBE": -0.02, "ωB97M-V on a cluster": -0.22}], "agreement": {"margin": 0.03, "all methods but CCSD(T) on a cluster and RPBE and ωB97M-V on a cluster": {"on_each_member's_sign": {"agree": 2, "disagree": 0, "too_close_to_tell": 1}, "on_each_pair's_order": {"agree": 2, "disagree": 0, "too_close_to_tell": 1}}, "all methods": {"on_each_member's_sign": {"agree": 0, "disagree": 1, "too_close_to_tell": 2}, "on_each_pair's_order": {"agree": 2, "disagree": 0, "too_close_to_tell": 1}}, "HSE06-D3(BJ) against r²SCAN+rVV10": {"on_each_member's_sign": {"agree": 2, "disagree": 0, "too_close_to_tell": 1}, "on_each_pair's_order": {"agree": 2, "disagree": 0, "too_close_to_tell": 1}, "mean_difference": 0.0467, "mean_absolute_difference_as_percent_of_the_mean_size": 30.4, "mean_absolute_difference_in_changes_between_members_as_percent_of_their_mean_size": 76.9}, "rev-vdW-DF2 against r²SCAN+rVV10": {"on_each_member's_sign": {"agree": 3, "disagree": 0}, "on_each_pair's_order": {"agree": 2, "disagree": 0, "too_close_to_tell": 1}, "mean_difference": -0.02, "mean_absolute_difference_as_percent_of_the_mean_size": 13.0, "mean_absolute_difference_in_changes_between_members_as_percent_of_their_mean_size": 15.4}, "RPBE against r²SCAN+rVV10": {"on_each_member's_sign": {"agree": 0, "disagree": 1, "too_close_to_tell": 2}, "on_each_pair's_order": {"agree": 2, "disagree": 0, "too_close_to_tell": 1}, "mean_difference": 0.193, "mean_absolute_difference_as_percent_of_the_mean_size": 126.1, "mean_absolute_difference_in_changes_between_members_as_percent_of_their_mean_size": 61.5}, "CCSD(T) on a cluster against r²SCAN+rVV10": {"on_each_member's_sign": {"agree": 1, "disagree": 0, "too_close_to_tell": 1}, "on_each_pair's_order": {"agree": 1, "disagree": 0}, "mean_difference": 0.075, "mean_absolute_difference_as_percent_of_the_mean_size": 42.9, "mean_absolute_difference_in_changes_between_members_as_percent_of_their_mean_size": 69.2}, "ωB97M-V on a cluster against r²SCAN+rVV10": {"on_each_member's_sign": {"agree": 1, "disagree": 0, "too_close_to_tell": 1}, "on_each_pair's_order": {"agree": 1, "disagree": 0}, "mean_difference": 0.075, "mean_absolute_difference_as_percent_of_the_mean_size": 42.9, "mean_absolute_difference_in_changes_between_members_as_percent_of_their_mean_size": 84.6}}}, {"quantity": "the reaction energy, in eV", "methods_and_checks": ["Plane-wave PAW DFT on slabs in VASP 6.6.1, with no zero-point terms. A learned potential proposed the structures, r²SCAN+rVV10 converged them, and any other method is a single point on those. This sort of step hasn't been checked against measurements. Where 17 of our saddles' energies from the gas were set against experiments, mostly for small molecules on silicon and metals, r²SCAN+rVV10 was off by 0.38 eV on average (70% of their mean size), and too low in 16. On the same structures the error was 0.30 eV (55%) in rev-vdW-DF2, 0.28 eV (51%) in RPBE. These checks, and any counts of repeated searches, are from calculations in our DFT code, another code. On our DFT code's structures for 81 cases, VASP's barriers and energies differed from that code's by a mean 0.016 eV in r²SCAN+rVV10 (1.4% of their mean size), by 0.009 eV or less in HSE06-D3(BJ) and RPBE (under 1%), and by 0.031 eV in rev-vdW-DF2 (3%). In the 38 quickest of 64 cases that were repeated whole, r²SCAN+rVV10's values differed by a median 0.013 eV (1%). But three of those searches ended with another path or site, and had values up to fourfold, or 1.5 eV, apart. RPBE has no dispersion term, so can put a state that dispersion binds, as it does a large adsorbed molecule, far too high. The methods' agreement is therefore also counted without it. A value “on a cluster” is a hybrid's on the slab, corrected to the named method on a cluster that is cut from it, and so isn't independent of that hybrid's."], "members": [{"member": "H", "note": "Its radical was aimed by rule, with no wider search.", "r²SCAN+rVV10": -0.7, "CCSD(T) on a cluster": -0.55, "HSE06-D3(BJ)": -0.59, "rev-vdW-DF2": -0.84, "RPBE": -0.8, "ωB97M-V on a cluster": -0.51}, {"member": "N", "note": "Its radical was aimed by rule, with no wider search.", "r²SCAN+rVV10": 0.31, "HSE06-D3(BJ)": 0.25, "rev-vdW-DF2": 0.17, "RPBE": 0.01}, {"member": "NH₂", "note": "Its radical was aimed by rule, with no wider search.", "r²SCAN+rVV10": -0.83, "CCSD(T) on a cluster": -0.74, "HSE06-D3(BJ)": -0.91, "rev-vdW-DF2": -1.01, "RPBE": -1.0, "ωB97M-V on a cluster": -0.78}], "agreement": {"margin": 0.03, "all methods but CCSD(T) on a cluster and RPBE and ωB97M-V on a cluster": {"on_each_member's_sign": {"agree": 3, "disagree": 0}, "on_each_pair's_order": {"agree": 3, "disagree": 0}}, "all methods": {"on_each_member's_sign": {"agree": 2, "disagree": 0, "too_close_to_tell": 1}, "on_each_pair's_order": {"agree": 3, "disagree": 0}}, "HSE06-D3(BJ) against r²SCAN+rVV10": {"on_each_member's_sign": {"agree": 3, "disagree": 0}, "on_each_pair's_order": {"agree": 3, "disagree": 0}, "mean_difference": -0.01, "mean_absolute_difference_as_percent_of_the_mean_size": 13.6, "mean_absolute_difference_in_changes_between_members_as_percent_of_their_mean_size": 16.7}, "rev-vdW-DF2 against r²SCAN+rVV10": {"on_each_member's_sign": {"agree": 3, "disagree": 0}, "on_each_pair's_order": {"agree": 3, "disagree": 0}, "mean_difference": -0.153, "mean_absolute_difference_as_percent_of_the_mean_size": 25.0, "mean_absolute_difference_in_changes_between_members_as_percent_of_their_mean_size": 3.5}, "RPBE against r²SCAN+rVV10": {"on_each_member's_sign": {"agree": 2, "disagree": 0, "too_close_to_tell": 1}, "on_each_pair's_order": {"agree": 3, "disagree": 0}, "mean_difference": -0.19, "mean_absolute_difference_as_percent_of_the_mean_size": 31.0, "mean_absolute_difference_in_changes_between_members_as_percent_of_their_mean_size": 17.5}, "CCSD(T) on a cluster against r²SCAN+rVV10": {"on_each_member's_sign": {"agree": 2, "disagree": 0}, "on_each_pair's_order": {"agree": 1, "disagree": 0}, "mean_difference": 0.12, "mean_absolute_difference_as_percent_of_the_mean_size": 15.7, "mean_absolute_difference_in_changes_between_members_as_percent_of_their_mean_size": 46.2}, "ωB97M-V on a cluster against r²SCAN+rVV10": {"on_each_member's_sign": {"agree": 2, "disagree": 0}, "on_each_pair's_order": {"agree": 1, "disagree": 0}, "mean_difference": 0.12, "mean_absolute_difference_as_percent_of_the_mean_size": 15.7, "mean_absolute_difference_in_changes_between_members_as_percent_of_their_mean_size": 107.7}}}]}